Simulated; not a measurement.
{"formula": "V6PtIn", "space_group": "Pm-3", "property": "optical response and colour of a metal", "method": {"name": "r²SCAN", "program": "dft", "known_error": "In our tests on 21 metals, its reflectance near 633 nm missed the measured one by 4 percentage points in the median, but by 19 to 28 in copper, TiN and AuAl₂, and in an earlier test by 38 in VN."}, "notes": ["The spectrum is that of independent particles, without local fields or spin–orbit coupling. The free electrons' damping isn't calculated, but taken as 0.1 eV. The transitions between bands are smeared by 0.1 eV, and their lifetimes, which would smooth peaks and dips, are left out.", "A reflectance is a flat surface's at normal incidence, and the colour is that of its mirror reflection in daylight. They and ε are means over polarisations. The film is free-standing and has that mean ε, and the sunlight is AM1.5G. The sphere is far smaller than the wavelength, and a value for a range is a mean over photon energy.", "These are the figures of the magnetic order that is given, and can change much with that order. The plasma energy and colour can be far off if the moments are false. Its magnetic order, with its orbitals, has less symmetry than the structure, and so adds to any difference between polarisations. Domains, or warmth, would average that part out.", "The lowest plasmon is taken as the first energy at which ε₁ rises through zero with an ε₂ under 2, or under 5 if that zero is sharp. The strongest peak of energy loss can lie far higher. Over 8 eV ε₁ often grazes zero, so the plasmon can be many eV wide, and another zero could have counted. Its energy hasn't been tested against measurement.", "The remaining notes are on the crystal's structure and ground state.", "r²SCAN can give a metal moments that are too large, or that the real one lacks, and can choose the wrong order."], "caution": "The crystal's structure or ground state is in some doubt; see the notes after the results.", "values": {"unscreened_plasma_energy_of_free_electrons_eV": 2.1, "lowest_plasmon_eV": 17.7, "interband_onset_eV": null, "reflectance_percent": {"450 nm": 60, "550 nm": 63, "633 nm": 61, "650 nm": 62}, "permittivity_at_633_nm": {"ε1": -1.2, "ε2": 31}, "interband_ε2": {"0.5 eV": 85, "0.75 eV": 59, "1 eV": 52, "1.25 eV": 46, "1.5 eV": 42, "2 eV": 31, "3 eV": 18, "5 eV": 8.7}, "plasmonic_quality_−ε1/ε2_at_633_nm": 0.04, "colour_CIELAB": {"L*": 83, "a*": -1, "b*": 2, "C*": 2}, "sunlight_absorbed_by_an_opaque_piece_percent": 37, "daylight_through_a_10_nm_film_percent": 14, "width_of_hyperbolic_range_eV": null, "absorption_of_a_small_sphere_in_water_um2_per_um3": {"400 to 700 nm": 11, "700 to 1350 nm": 3.2}, "mean_interband_ε2_from_800_to_2500_nm": 54}, "structure": {"cell": {"a": 4.887}, "sites": [["V", "6f", 0.2407, 0, 0.5], ["Pt", "1a", 0, 0, 0], ["In", "1b", 0.5, 0.5, 0.5]], "relaxed_in": "r²SCAN", "starting_structure": "a guess, made by putting other elements into a known structure and scaling its cell"}, "ground_state": {"method": "r²SCAN", "program": "dft", "energy_above_hull_meV_per_atom": 100, "magnetic_order": "antiferromagnetic"}, "notes_on_the_results": {"notes": ["The mean ε₁ first rises through zero at 0.47 eV, but with an ε₂ of 95 that is too damped to count as a plasmon. The lowest zero that is sharp, or has little loss, is the plasmon at 17.70 eV.", "The mean ε₂ of the transitions between bands is already over 1 at 0.3 eV, the lowest energy that is looked at, so no onset is given. A clear window, in which it stays under 1 just above the plasmon, is looked for only where the plasmon lies under 5 eV.", "At 633 nm, by axis, ε is −1.9 + 33i at 38° from c, −1.9 + 33i at 38° from b and 0.31 + 28i at 55° from b. Depending on the polarisation, the reflectance runs from 59 to 62%, a contrast of 3 points.", "The absorption of a small sphere of it in water has no strong, clear peak between 0.5 and 5 eV, but rises to 61 μm² per μm³ by 5 eV. The sphere's plasmon needs ε₁ near −3.5 and a small ε₂.", "From 0.3 eV, the lowest energy that is looked at, to 0.62 eV, ε₁ is negative for one polarisation and positive for another, and that is the widest of several such stretches. But to count as hyperbolic it has to be larger in size than ε₂ in both, and no such range is 0.05 eV wide. Within that stretch it comes nearest at 0.52 eV, where ε is −13 + 83i at 55° from c and 12 + 87i at 35° from c.", "The order of its spins splits polarisations that the structure makes alike, so its contrast between polarisations and any hyperbolic range may owe something to that order, and aren't given as values.", "The remaining notes are on the crystal's structure and ground state.", "In its magnetic order, a distortion strains the crystal by up to 0.6% and shifts atoms by up to 0.01 Å, which is averaged out in the structure that is given."]}, "run_times": {"this_property": ["r²SCAN single point with independent-particle optics (8 atoms, 686 k-points, 127 bands, k·p interpolation between the k-points, spin-polarised): 87 s on 16 vCPUs (AMD EPYC)."]}}